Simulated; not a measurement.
{"formula": "AgCuPdO4", "space_group": "Imma", "property": "relaxed structure and formation energy", "method": {"name": "r²SCAN", "program": "dft", "known_error": "On oxides and halides in our tests, it missed measured formation enthalpies by 0.07 eV per atom and volumes by 1% on average. Its competing phases and elements may have used any of our builds. Put on one zero, their energies agreed within 0.13 meV per atom in nine of ten, but about one magnetic run in fifty ended in another state."}, "notes": ["A learned potential took the relaxation's first steps, and DFT finished it. No distortion of lower symmetry was looked for, except any that an order of spins or orbitals brings, so the crystal may be unstable against one.", "The hull is built from a list of measured and predicted phases of these elements, in the same method. Most of those were relaxed by a learned potential and then loosely by DFT, which in a few left the potential's cell as it was.", "In our tests the cohesive energies of 22 transition metals missed by 0.4 eV per atom on average, and a compound carries its elements' errors in proportion.", "The states at the Fermi level are averaged over about 0.1 eV.", "A label such as O1 counts that element's sites, in the structure's order.", "Our list of phases has no other structure of this formula, so none was compared.", "r²SCAN binds monovalent Cu in oxides too weakly against divalent Cu and the metal, by about 0.1 eV for each Cu atom in our test against measurement. So it makes Cu₂O unstable against CuO and Cu, though the real one is stable.", "Without a U, r²SCAN can turn an insulating oxide or halide with moments into a metal.", "r²SCAN can give a metal moments that are too large, or that the real one lacks, and can choose the wrong order."], "caution": "Some of these results are doubtful; see the notes after them.", "values": {"formation_energy_eV_per_atom": -0.464, "energy_above_hull_meV_per_atom": 39, "cohesive_energy_eV_per_atom": 3.64, "band_gap_eV": 0.0, "states_at_fermi_level_per_eV_per_atom": 0.39, "unenhanced_sommerfeld_coefficient_mJ_per_K2_per_mol_of_atoms": 0.91, "density_g_per_cm3": 6.86, "volume_Å3_per_atom": 11.81, "magnetic_order": "ferromagnetic", "kind_of_order_is_decided_in_this_method": false, "net_moment_μB_per_formula_unit": 0.05, "dimensions_of_bonding": 3, "is_polar": false, "nearest_neighbours_Å": {"Cu–O": 1.91, "Pd–O": 2.01, "Ag–O": 2.17}, "neighbours": {"Ag": "4 O (2 at 2.17 and 2 at 2.21 Å) [AgO₄, with angles of 88, 113 and 114°]", "Cu": "6 O (4 at 1.91 and 2 at 2.44 Å)", "Pd": "6 O (4 at 2.01 and 2 at 2.02 Å) [PdO₆ octahedron, angles 79 to 101°]", "O1": "2 Cu at 1.91 Å, 1 Pd at 2.02 Å and 1 Ag at 2.21 Å", "O2": "2 Pd at 2.01 Å, 1 Ag at 2.17 Å and 1 Cu at 2.44 Å"}, "shortest_distances_of_other_pairs_Å": {"Cu–Cu": 2.79, "Pd–Pd": 3.09, "Cu–Pd": 3.18, "Ag–Ag": 3.22, "Ag–Cu": 3.48, "Ag–Pd": 3.55}, "lowest_mixture_of_other_formulas": [{"formula": "AgPd3O6", "space_group": "Cmmm", "share_of_atoms": 0.476, "formation_energy_eV_per_atom": -0.489, "structure_is_from": "OQMD"}, {"formula": "AgCuO2", "space_group": "P6_3/mmc", "share_of_atoms": 0.381, "formation_energy_eV_per_atom": -0.511}, {"formula": "Cu3O4", "space_group": "P2_1/c", "share_of_atoms": 0.111, "formation_energy_eV_per_atom": -0.668, "structure_is_by_analogy": true}, {"formula": "O2", "space_group": "C2/m", "share_of_atoms": 0.032, "formation_energy_eV_per_atom": -0.028, "structure_is_from": "the Materials Project"}], "energy_above_that_mixture_meV_per_atom": 39}, "structure": {"cell": {"a": 5.585, "b": 6.172, "c": 9.596}, "sites": [["Ag", "4e", 0, 0.25, 0.6666], ["Cu", "4c", 0.25, 0.25, 0.25], ["Pd", "4a", 0, 0, 0], ["O", "8h", 0, 0.0498, 0.2085], ["O", "8i", 0.2296, 0.25, 0.996]], "relaxed_in": "r²SCAN", "before_relaxation": {"source": "a calculated one from the Alexandria database", "space_group": "Imma", "cell": {"a": 5.703, "b": 6.268, "c": 9.685}, "sites": [["Ag", "4e", 0, 0.25, 0.6654], ["Cu", "4c", 0.25, 0.25, 0.25], ["Pd", "4a", 0, 0, 0], ["O", "8h", 0, 0.0501, 0.21], ["O", "8i", 0.2287, 0.25, 0.9965]]}}, "notes_on_the_results": {"notes": ["Through its 4 O, Ag shares corners with 6 Cu and 6 Pd. Through its 6 O, Cu shares edges with 2 Cu and 4 Pd, and corners with 6 Ag. Through its 6 O, Pd shares edges with 4 Cu and 2 Pd, and corners with 6 Ag.", "The formation energy is relative to fcc Ag, fcc Cu, fcc Pd (ferromagnetic in r²SCAN, unlike the real metal; the moments lower that metal by about 10 meV per Pd atom) and O₂ molecules.", "The AgCuO₂ in the mixture lies 28 meV per atom below a measured form, which is in space group C2/m (COD 1509290).", "The magnetic order is undecided, since the lowest states are too close to rank with confidence."]}, "run_times": {"relaxation_and_ground_state": ["The learned potential PET-MAD, first guess at the structure, which DFT may not use (14 atoms): 13 s on 4 vCPUs (Intel Xeon).", "r²SCAN single point, 6 runs (14 atoms): from 15 s (128 k-points, light settings) to 26 s (128 k-points, spin-polarised, light settings) on 4 vCPUs (AMD EPYC), summing to 2.2 min.", "r²SCAN single point, 4 runs: from 14 s (14 atoms, 576 k-points) to 29 s (14 atoms, 128 k-points, spin-polarised, light settings) on 16 vCPUs (AMD EPYC), summing to 81 s.", "r²SCAN relaxation (14 atoms, 240 k-points, spin-polarised, 6 steps): 25 s on 16 vCPUs (AMD EPYC).", "r²SCAN single point with band energies, 3 runs (14 atoms, 576 k-points, spin-polarised): from 22 s (bands at 47 k-points) to 40 s (bands at 225 k-points) on 16 vCPUs (AMD EPYC), summing to 86 s.", "Together these used 61 vCPU-minutes."]}}